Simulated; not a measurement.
{"subject": "A step of wet etching: the Si–Si bond of Si(OSiH₃)₂(SiH₃)–SiH₃, attacked in water by water, with 3 further water molecules", "context": "The cluster is a free molecule that stands for one site of silicon under its native oxide, with no lattice to hold it. The etchant is met in rinses and every aqueous bath. Clusters and etchants are crossed systematically, so this needn't be a workable etch, and one step's rate isn't a film's etch rate.", "cluster_smiles": "[SiH3]O[Si:1]([SiH3])(O[SiH3])[SiH3:2]", "etchant_smiles": "[OH2:3]", "numbered_atoms": "1 is the centre, 2 leaves it, and 3 or an atom like it attacks. Protons on N, O, S and halogens are free to move, so the names are of the starting forms.", "total_charge": 0, "method": {"search": "A learned potential (OrbMol-v2), with a correction for the solvent that we fitted to DFT, searched at random for the complexes, intermediates and saddles, with protons passing directly or by way of the other molecules. It kept only paths on which the named etchant breaks the named bond, though a water may bind the centre too, and which leave the cluster's other bonds whole. So an attack by another of the molecules, on another bond or on a capping group may be faster. Most of that search ran on a quicker network that we taught to copy the potential, which then refined the lowest. All structures are closed shells, so no path by way of radicals, or of the solid's own electrons and holes, was searched.", "structures_and_vibrations": "B3LYP-D4 in PySCF, in a C-PCM continuum of water with SMD's radii (but at least 2 Å for metals), then converged the lowest candidates, followed each saddle downhill to both its ends by relaxations in short steps, and gave the vibrations, by differences of its forces. Its basis is def2-SVP on H to F, and def2-TZVP on heavier atoms without the main groups' f functions, with diffuse functions on N, chalcogens and halogens. Every structure, vibration and energy here is from DFT or beyond. ", "energies": "Final energies are single points by PySCF, in the def2-TZVPD basis with density fitting, in SMD's continuum of water at 25 °C, with SMD18's radii for Br and I and at least 2 Å for each metal. Elements past Kr have def2's scalar-relativistic core potentials, and there is no other relativity, no spin–orbit coupling and no counterpoise correction. The second continuum is C-PCM, with 1.2 times the van der Waals radii (1.32 Å for H, and at least 2.4 Å for metals) and no surface tensions. The values in a vacuum are on the same structures. There most ions with two or more negative charges don't bind their last electrons, which only the basis holds in. CCSD(T) is a composite estimate of its basis limit in a vacuum, with ωB97M-V's solvation energy added: Hartree–Fock in quadruple zeta, MP2's correlation extrapolated from triple and quadruple zeta (both by PySCF), and Psi4's DLPNO-CCSD(T) less its local MP2 in triple zeta, with its normal cut-offs, but for a tight one on pairs and looser ones on triples. The bases are jun-cc-pV(n+d)Z for H, B to F and Al to Cl, cc-pwCVnZ for the d block, and aug-cc-pwCVnZ less its highest diffuse shell for the heavier p block, with core potentials from Cu on. The d block's outer cores and the heavier p block's d shells are correlated, and other cores are frozen. On 14 small reactions of ours, the local approximation was 0.014 eV (0.6% of their mean size) from canonical CCSD(T) on average, and at most 0.04 eV (3%), and bound every complex a little too weakly.", "charges_and_bond_orders": "Charges, Wiberg's bond orders (both in intrinsic atomic orbitals) and frontier levels are ωB97M-V's in SMD. Atoms are numbered by their lines in that point's own structure, and angles are in degrees.", "free_energies": "A free energy adds to each method's energy the zero-point and thermal terms of a rigid rotor and harmonic oscillator, with Grimme's free-rotor entropy for soft modes, at 1 mol/L. Each state is the lowest arrangement that was found for it, with no symmetry number or entropy of conformers, so values are for one bond. Changes of conformer and of hydrogen bonds, the moves of protons away from an intermediate's centre or within the reactants' and products' complexes, and a metal's uptake of water are all taken to be fast.", "barriers_and_rates": "The barrier is the largest rise in free energy along the path, from the separate reactants, their complex, or any intermediate that is reached before that rise's top. B3LYP-D4, with estimated thermal terms, judges which minima off the path are so reached. But where such a minimum seemed deep enough to raise the barrier, and its way in lay within about 30 kJ/mol of that top, ωB97M-V at 25 °C settles it for all methods. Every method's barrier is along the path that is lowest by ωB97M-V, which needn't be its own lowest. Rates are Eyring's, with no tunnelling or recrossing. The continuum is that of pure water at 25 °C at every temperature, which is a rough stand-in for a hot or concentrated bath, and its own entropy is counted in the energy. Bringing molecules together costs a gas's entropy here, so a barrier from the separate reactants probably grows too fast with temperature, by roughly 15 kJ/mol in 100 K, and these rates give no reliable activation energy."}, "known_errors": "These calculations missed their check against measurements, in every method. On 31 measured rates of molecules in water, ωB97M-V's barriers are 13 kJ/mol (17%) off on average, which is over a hundredfold in rate. It orders 49 of 53 clearly different pairs of molecules' rates rightly, but its differences are about as far off as the measured ones are large. Against 19 etch rates of Si, Ge and their compounds, each taken as one site's barrier, it's 27 kJ/mol (30%) off, and orders only 16 of 21 clear pairs rightly, so it doesn't predict selectivities. Its 22 activation energies are 30 kJ/mol (51%) too low on average. No molecule tested an oxidation, fluoride's attack on Si, or any bond of Si or Ge but Si–O, and nothing tested HfO₂, ZrO₂, a low-k film or any III–V compound but AlN. For Si–Si and Si–H bonds, ωB97M-V's barriers are 4 kJ/mol (5%) off on average against five etch rates of silicon, in baths with no oxidant. In our own tests, three new searches in place of the one, with an earlier and less thorough way of following them up, moved 102 barriers by 4 kJ/mol (6%) on average, 13 of them by over 10, and by at most 26. Converging and vibrating the structures again in a triple-zeta basis on every atom moved 21 smaller cases' barriers by 1.2 kJ/mol (1.4%) on average, and by at most 4. The forces leave out the grid's response. Adding it, on a finer grid, moved 34 structures' free energies by 0.3 kJ/mol on average (0.4% of a typical barrier), and by at most 3.", "separate_reactants": {"about": "The zero of every level is the cluster alone at 1 mol/L, and the etchant together with its waters at 13.8 mol/L, which is pure water's 55.3 shared among such clusters, each in the continuum.", "cluster": {"centre": "Si3", "centre's_charge": 1.06, "centre's_neighbours": [{"atoms": "Si3–Si5", "group": "SiH₃, which leaves", "length_ang": 2.352, "bond_order": 0.93, "charge": 0.34}, {"atoms": "Si3–O2", "group": "O(Si)", "length_ang": 1.648, "bond_order": 0.73, "charge": -1.01, "hydrogen_bonds_accepted": 0, "angle_from_the_leaving_atom": 110}, {"atoms": "Si3–Si4", "group": "SiH₃", "length_ang": 2.352, "bond_order": 0.93, "charge": 0.34, "angle_from_the_leaving_atom": 115}, {"atoms": "Si3–O6", "group": "O(Si)", "length_ang": 1.649, "bond_order": 0.73, "charge": -1.01, "hydrogen_bonds_accepted": 0, "angle_from_the_leaving_atom": 107}], "highest_filled_eV": -9.104, "lowest_empty_eV": 0.824}, "etchant_with_its_waters": {"molecules": "4 H₂O", "highest_filled_eV": -11.552}}, "mechanism": "direct: no adduct of the new group was found to lie on the path", "lowest_path_found": [{"point": "the reactants' complex", "molecules": "Si₅H₁₂O₂ + 4 H₂O", "free_energy_at_25_C_kJ_per_mol": {"ωB97M-V": 27.6, "PBE0-D3(BJ)": 25.5, "r²SCAN-D4": 25.6, "LC-ωPBE-D3(BJ)": 26.7, "ωB97M-V in C-PCM": 35.0}, "energy_without_thermal_terms_by_ωB97M-V_kJ_per_mol": -25.5, "centre": "Si3", "centre's_charge": 1.03, "centre's_neighbours": [{"atoms": "Si3–Si7", "group": "SiH₃, which leaves", "length_ang": 2.359, "bond_order": 0.92, "charge": 0.33}, {"atoms": "Si3–O2", "group": "O(Si)", "length_ang": 1.651, "bond_order": 0.73, "charge": -1.0, "hydrogen_bonds_accepted": 0, "angle_from_the_leaving_atom": 109}, {"atoms": "Si3–Si4", "group": "SiH₃", "length_ang": 2.35, "bond_order": 0.94, "charge": 0.36, "angle_from_the_leaving_atom": 114}, {"atoms": "Si3–O5", "group": "O(Si)", "length_ang": 1.66, "bond_order": 0.71, "charge": -0.99, "hydrogen_bonds_accepted": 1, "angle_from_the_leaving_atom": 110}]}, {"point": "saddle 1", "what": "Between the two ends of its descents, Si3–O10 forms, Si3–Si7 breaks and H28 moves from O10 to O11.", "unstable_mode_per_cm": "524i", "that_mode_mostly_changes": ["O10–H28", "O11–H28"], "free_energy_at_25_C_kJ_per_mol": {"ωB97M-V": 89.9, "PBE0-D3(BJ)": 89.9, "r²SCAN-D4": 86.4, "LC-ωPBE-D3(BJ)": 99.9, "ωB97M-V in C-PCM": 101.5}, "energy_without_thermal_terms_by_ωB97M-V_kJ_per_mol": 44.3, "centre": "Si3", "centre's_charge": 1.43, "centre's_neighbours": [{"atoms": "Si3–Si7", "group": "SiH₃, which leaves", "length_ang": 3.305, "bond_order": 0.19, "charge": -0.22}, {"atoms": "Si3–O2", "group": "O(Si)", "length_ang": 1.633, "bond_order": 0.74, "charge": -1.0, "hydrogen_bonds_accepted": 0, "angle_from_the_leaving_atom": 83}, {"atoms": "Si3–Si4", "group": "SiH₃", "length_ang": 2.318, "bond_order": 0.93, "charge": 0.34, "angle_from_the_leaving_atom": 72}, {"atoms": "Si3–O5", "group": "O(Si)", "length_ang": 1.655, "bond_order": 0.7, "charge": -1.0, "hydrogen_bonds_accepted": 1, "angle_from_the_leaving_atom": 84}, {"atoms": "Si3–O10", "group": "OH", "length_ang": 1.723, "bond_order": 0.59, "charge": -0.79, "hydrogen_bonds_accepted": 1, "angle_from_the_leaving_atom": 175}], "other_changing_bonds": [{"atoms": "O10–H28", "length_ang": 1.229, "bond_order": 0.4}, {"atoms": "O11–H28", "length_ang": 1.187, "bond_order": 0.44}]}, {"point": "intermediate 1", "what": "an intermediate with the bond broken and a new group on the centre", "molecules": "Si₄H₁₀O₃ + SiH₃⁻ + H₃O⁺ + 2 H₂O", "free_energy_at_25_C_kJ_per_mol": {"ωB97M-V": 70.7, "PBE0-D3(BJ)": 69.3, "r²SCAN-D4": 61.2, "LC-ωPBE-D3(BJ)": 84.5, "ωB97M-V in C-PCM": 82.6}, "energy_without_thermal_terms_by_ωB97M-V_kJ_per_mol": 26.8, "centre": "Si3", "centre's_charge": 1.52, "centre's_neighbours": [{"atoms": "Si3–Si7", "group": "SiH₃, which leaves", "length_ang": 4.05, "bond_order": 0, "charge": -0.22}, {"atoms": "Si3–O2", "group": "O(Si)", "length_ang": 1.649, "bond_order": 0.71, "charge": -1.0, "hydrogen_bonds_accepted": 1, "angle_from_the_leaving_atom": 151}, {"atoms": "Si3–Si4", "group": "SiH₃", "length_ang": 2.335, "bond_order": 0.9, "charge": 0.3, "angle_from_the_leaving_atom": 78}, {"atoms": "Si3–O5", "group": "O(Si)", "length_ang": 1.632, "bond_order": 0.74, "charge": -1.0, "hydrogen_bonds_accepted": 0, "angle_from_the_leaving_atom": 95}, {"atoms": "Si3–O10", "group": "OH", "length_ang": 1.648, "bond_order": 0.73, "charge": -0.9, "hydrogen_bonds_accepted": 1, "angle_from_the_leaving_atom": 47}]}, {"point": "saddle 2", "what": "Between the two ends of its descents, H26 moves from O9 to Si7, H27 moves from O11 to O9 and H30 moves from O10 to O11.", "unstable_mode_per_cm": "855i", "that_mode_mostly_changes": ["Si7–H26", "O9–H26"], "free_energy_at_25_C_kJ_per_mol": {"ωB97M-V": 74.3, "PBE0-D3(BJ)": 68.4, "r²SCAN-D4": 55.3, "LC-ωPBE-D3(BJ)": 83.6, "ωB97M-V in C-PCM": 86.8}, "energy_without_thermal_terms_by_ωB97M-V_kJ_per_mol": 35.3, "centre": "Si3", "centre's_charge": 1.5, "centre's_neighbours": [{"atoms": "Si3–Si7", "group": "SiH₃, which leaves", "length_ang": 4.039, "bond_order": 0, "charge": -0.09}, {"atoms": "Si3–O2", "group": "O(Si)", "length_ang": 1.664, "bond_order": 0.67, "charge": -1.01, "hydrogen_bonds_accepted": 1, "angle_from_the_leaving_atom": 101}, {"atoms": "Si3–Si4", "group": "SiH₃", "length_ang": 2.335, "bond_order": 0.91, "charge": 0.32, "angle_from_the_leaving_atom": 75}, {"atoms": "Si3–O5", "group": "O(Si)", "length_ang": 1.642, "bond_order": 0.73, "charge": -1.01, "hydrogen_bonds_accepted": 0, "angle_from_the_leaving_atom": 148}, {"atoms": "Si3–O9", "group": "OH", "length_ang": 1.625, "bond_order": 0.81, "charge": -0.94, "hydrogen_bonds_accepted": 1, "angle_from_the_leaving_atom": 44}], "other_changing_bonds": [{"atoms": "Si7–H26", "length_ang": 1.932, "bond_order": 0.45}, {"atoms": "O9–H26", "length_ang": 1.158, "bond_order": 0.46}, {"atoms": "O10–H30", "length_ang": 1.077, "bond_order": 0.56}, {"atoms": "O11–H30", "length_ang": 1.399, "bond_order": 0.27}]}, {"point": "the products' complex", "molecules": "Si₄H₁₀O₃ + SiH₄ + 3 H₂O", "free_energy_at_25_C_kJ_per_mol": {"ωB97M-V": -100.4, "PBE0-D3(BJ)": -80.3, "r²SCAN-D4": -94.0, "LC-ωPBE-D3(BJ)": -90.4, "ωB97M-V in C-PCM": -98.3}, "energy_without_thermal_terms_by_ωB97M-V_kJ_per_mol": -143.3, "centre": "Si3", "centre's_charge": 1.52, "centre's_neighbours": [{"atoms": "Si3–Si7", "group": "SiH₄, which leaves", "length_ang": 4.113, "bond_order": 0, "charge": 0.57}, {"atoms": "Si3–O2", "group": "O(Si)", "length_ang": 1.631, "bond_order": 0.73, "charge": -1.01, "hydrogen_bonds_accepted": 0}, {"atoms": "Si3–Si4", "group": "SiH₃", "length_ang": 2.334, "bond_order": 0.91, "charge": 0.33}, {"atoms": "Si3–O5", "group": "O(Si)", "length_ang": 1.637, "bond_order": 0.72, "charge": -1.01, "hydrogen_bonds_accepted": 0}, {"atoms": "Si3–O11", "group": "OH", "length_ang": 1.643, "bond_order": 0.75, "charge": -0.9, "hydrogen_bonds_accepted": 1}]}], "barrier": {"at_25_C_kJ_per_mol": {"ωB97M-V": 89.9, "PBE0-D3(BJ)": 89.9, "r²SCAN-D4": 86.4, "LC-ωPBE-D3(BJ)": 99.9, "ωB97M-V in C-PCM": 101.5}, "range_over_the_methods_kJ_per_mol": 15.1, "that_range_as_percent_of_ωB97M-V's_barrier": 17, "by_ωB97M-V_it_runs": "from the separate reactants to saddle 1", "its_parts_by_ωB97M-V_kJ_per_mol": {"energy_in_a_vacuum": 128.1, "the_continuum": -83.9, "zero_point_energy": -3.4, "thermal_enthalpy": -1.9, "minus_T_times_entropy": 50.9}, "the_same_rise_by_the_structures'_B3LYP-D4_kJ_per_mol": 108.5}, "rates": [{"celsius": 25, "barrier_by_ωB97M-V_kJ_per_mol": 89.9, "log10_of_the_rate_per_second_in_pure_water": {"ωB97M-V": -3.0, "PBE0-D3(BJ)": -3.0, "r²SCAN-D4": -2.3, "LC-ωPBE-D3(BJ)": -4.7, "ωB97M-V in C-PCM": -5.0}}, {"celsius": 80, "barrier_by_ωB97M-V_kJ_per_mol": 99.2, "log10_of_the_rate_per_second_in_pure_water": {"ωB97M-V": -1.8, "PBE0-D3(BJ)": -1.8, "r²SCAN-D4": -1.3, "LC-ωPBE-D3(BJ)": -3.3, "ωB97M-V in C-PCM": -3.5}}, {"celsius": 160, "barrier_by_ωB97M-V_kJ_per_mol": 112.6, "log10_of_the_rate_per_second_in_pure_water": {"ωB97M-V": -0.6, "PBE0-D3(BJ)": -0.6, "r²SCAN-D4": -0.2, "LC-ωPBE-D3(BJ)": -1.8, "ωB97M-V in C-PCM": -2.0}}], "another_path": {"mechanism": "associative: the centre takes a new group, and the bond breaks afterwards", "points": ["the reactants' complex", {"point": "saddle 3", "what": "Between the two ends of its descents, Si3–O9 forms, H26 moves from O9 to O11 and H31 moves from O11 to O10.", "unstable_mode_per_cm": "650i", "that_mode_mostly_changes": ["O10–H31", "O11–H31"], "free_energy_at_25_C_kJ_per_mol": {"ωB97M-V": 87.0, "PBE0-D3(BJ)": 82.2, "r²SCAN-D4": 75.6, "LC-ωPBE-D3(BJ)": 84.8, "ωB97M-V in C-PCM": 97.8}, "energy_without_thermal_terms_by_ωB97M-V_kJ_per_mol": 34.6, "centre": "Si3", "centre's_charge": 1.08, "centre's_neighbours": [{"atoms": "Si3–Si7", "group": "SiH₃, which leaves", "length_ang": 2.363, "bond_order": 0.9, "charge": 0.3}, {"atoms": "Si3–O2", "group": "O(Si)", "length_ang": 1.718, "bond_order": 0.63, "charge": -0.98, "hydrogen_bonds_accepted": 1, "angle_from_the_leaving_atom": 117}, {"atoms": "Si3–Si4", "group": "SiH₃", "length_ang": 2.353, "bond_order": 0.91, "charge": 0.31, "angle_from_the_leaving_atom": 125}, {"atoms": "Si3–O5", "group": "O(Si)", "length_ang": 1.81, "bond_order": 0.47, "charge": -1.04, "hydrogen_bonds_accepted": 0, "angle_from_the_leaving_atom": 93}, {"atoms": "Si3–O9", "group": "OH", "length_ang": 1.842, "bond_order": 0.49, "charge": -0.86, "hydrogen_bonds_accepted": 1, "angle_from_the_leaving_atom": 89}], "other_changing_bonds": [{"atoms": "O9–H26", "length_ang": 1.478, "bond_order": 0.22}, {"atoms": "O10–H31", "length_ang": 1.222, "bond_order": 0.41}, {"atoms": "O11–H26", "length_ang": 1.048, "bond_order": 0.62}, {"atoms": "O11–H31", "length_ang": 1.197, "bond_order": 0.43}], "other_imaginary_modes_counted_as_real_per_cm": ["26i"]}, {"point": "intermediate 2", "what": "an adduct", "molecules": "Si₅H₁₃O₃⁻ + H₃O⁺ + 2 H₂O", "free_energy_at_25_C_kJ_per_mol": {"ωB97M-V": 81.3, "PBE0-D3(BJ)": 80.0, "r²SCAN-D4": 73.7, "LC-ωPBE-D3(BJ)": 81.3, "ωB97M-V in C-PCM": 96.5}, "energy_without_thermal_terms_by_ωB97M-V_kJ_per_mol": 21.9, "centre": "Si3", "centre's_charge": 1.07, "centre's_neighbours": [{"atoms": "Si3–Si7", "group": "SiH₃, which leaves", "length_ang": 2.354, "bond_order": 0.91, "charge": 0.32}, {"atoms": "Si3–O2", "group": "O(Si)", "length_ang": 1.77, "bond_order": 0.53, "charge": -1.04, "hydrogen_bonds_accepted": 0, "angle_from_the_leaving_atom": 90}, {"atoms": "Si3–Si4", "group": "SiH₃", "length_ang": 2.356, "bond_order": 0.91, "charge": 0.31, "angle_from_the_leaving_atom": 123}, {"atoms": "Si3–O5", "group": "O(Si)", "length_ang": 1.958, "bond_order": 0.39, "charge": -1.0, "hydrogen_bonds_accepted": 1, "angle_from_the_leaving_atom": 95}, {"atoms": "Si3–O11", "group": "OH", "length_ang": 1.709, "bond_order": 0.67, "charge": -0.86, "hydrogen_bonds_accepted": 1, "angle_from_the_leaving_atom": 116}], "imaginary_modes_counted_as_real_per_cm": ["39i"]}, {"point": "saddle 4", "what": "Between the two ends of its descents, Si3–Si7 breaks, H27 moves from O9 to O11 and H30 moves from O11 to Si7.", "unstable_mode_per_cm": "92i", "that_mode_mostly_changes": ["Si3–Si7"], "free_energy_at_25_C_kJ_per_mol": {"ωB97M-V": 93.7, "PBE0-D3(BJ)": 92.5, "r²SCAN-D4": 89.4, "LC-ωPBE-D3(BJ)": 105.5, "ωB97M-V in C-PCM": 107.6}, "energy_without_thermal_terms_by_ωB97M-V_kJ_per_mol": 36.2, "centre": "Si3", "centre's_charge": 1.4, "centre's_neighbours": [{"atoms": "Si3–Si7", "group": "SiH₃, which leaves", "length_ang": 3.087, "bond_order": 0.31, "charge": -0.18}, {"atoms": "Si3–O2", "group": "O(Si)", "length_ang": 1.645, "bond_order": 0.71, "charge": -1.0, "hydrogen_bonds_accepted": 0, "angle_from_the_leaving_atom": 87}, {"atoms": "Si3–Si4", "group": "SiH₃", "length_ang": 2.318, "bond_order": 0.92, "charge": 0.32, "angle_from_the_leaving_atom": 76}, {"atoms": "Si3–O5", "group": "O(Si)", "length_ang": 1.706, "bond_order": 0.6, "charge": -1.01, "hydrogen_bonds_accepted": 1, "angle_from_the_leaving_atom": 174}, {"atoms": "Si3–O11", "group": "OH", "length_ang": 1.688, "bond_order": 0.67, "charge": -0.85, "hydrogen_bonds_accepted": 1, "angle_from_the_leaving_atom": 81}], "other_imaginary_modes_counted_as_real_per_cm": ["62i"]}, "the products' complex"], "barrier_at_25_C_kJ_per_mol": {"ωB97M-V": 93.7, "PBE0-D3(BJ)": 92.5, "r²SCAN-D4": 89.4, "LC-ωPBE-D3(BJ)": 105.5, "ωB97M-V in C-PCM": 107.6}}, "net_reaction": {"about": "That bond's reaction with the neutral reagent, between separate molecules in the continuum with no explicit water, each at 1 mol/L but for water, which is pure. Against eight measured equilibria, ωB97M-V's net reactions are 28 kJ/mol (109%) too favourable for the four in which HF replaces a borate's OH, and 6 (47%) off on average for the rest.", "smiles": "O + [SiH3]O[Si]([SiH3])([SiH3])O[SiH3] >> O[Si]([SiH3])(O[SiH3])O[SiH3] + [SiH4]", "free_energy_at_25_C_kJ_per_mol": {"ωB97M-V": -128.6, "PBE0-D3(BJ)": -106.6, "r²SCAN-D4": -123.3, "LC-ωPBE-D3(BJ)": -113.2, "CCSD(T)": -123.1, "ωB97M-V in C-PCM": -132.5}, "energy_without_thermal_terms_by_ωB97M-V_kJ_per_mol": -114.3}, "other_saddles_or_held_points": {"about": "These are the structures' own B3LYP-D4 energies, with no thermal terms, above the reactants' complex. None is on the paths above.", "list": [{"between": ["intermediate 2", "intermediate 1"], "is_a_saddle": true, "energy_kJ_per_mol": 77.8, "changing_bonds_ang": ["Si–Si 3.01"]}]}, "starts_in_the_search": 8955, "series": ["Si–SiH₃, with SiH₃ or OSiH₃ on the centre, in which what changes is the number of OSiH₃ groups on the centre", "Si(OSiH₃)₂(SiH₃)–SiH₃ with each etchant"], "structures_ang": {"the separate cluster": ["Si -1.706 1.631 1.574", "O -1.235 0.445 0.529", "Si -0.069 -0.113 -0.492", "Si -0.745 -2.263 -1.166", "Si 0.263 1.429 -2.237", "O 1.358 -0.213 0.325", "Si 2.158 -0.848 1.620", "H -3.151 1.456 1.841", "H -0.941 1.516 2.838", "H -1.461 2.963 0.967", "H 0.276 -2.874 -2.057", "H -2.034 -2.189 -1.905", "H -0.927 -3.140 0.023", "H 0.695 2.743 -1.688", "H -0.995 1.623 -3.004", "H 1.313 0.931 -3.165", "H 1.735 -0.152 2.859", "H 1.857 -2.296 1.738", "H 3.609 -0.651 1.402"], "the reactants' complex": ["Si 0.112 -2.323 -0.265", "O 0.713 -0.995 0.522", "Si 0.293 0.127 1.658", "Si 2.040 1.686 1.860", "O -1.036 0.940 1.083", "Si -2.657 1.174 1.342", "Si -0.246 -0.976 3.673", "O -0.204 1.808 -1.597", "O 2.153 0.410 -1.887", "O 1.000 -1.097 -3.882", "O -1.443 0.037 -3.319", "H -1.067 -1.937 -1.074", "H 1.184 -2.849 -1.135", "H -0.287 -3.345 0.733", "H 1.786 2.537 3.053", "H 3.339 0.987 2.042", "H 2.115 2.554 0.658", "H -2.889 2.602 1.651", "H -3.092 0.327 2.478", "H -3.385 0.794 0.110", "H -0.738 0.001 4.679", "H 0.978 -1.633 4.202", "H -1.290 -2.012 3.455", "H -0.726 1.212 -2.187", "H -0.529 1.613 -0.699", "H 1.348 0.967 -1.732", "H 2.196 -0.162 -1.105", "H 1.364 -0.821 -4.737", "H 1.508 -0.584 -3.205", "H -0.610 -0.427 -3.582", "H -1.930 -0.615 -2.791"], "saddle 1": ["Si 2.984 0.447 0.184", "O 1.593 0.286 -0.690", "Si 0.065 -0.274 -0.558", "Si -0.489 -2.384 -1.343", "O -0.644 0.251 0.842", "Si -1.115 -0.416 2.291", "Si 1.488 -2.523 1.400", "O -3.180 0.388 -2.274", "O -0.151 3.104 1.001", "O -0.643 0.800 -1.704", "O -0.184 3.168 -1.600", "H 3.801 -0.786 0.116", "H 2.686 0.789 1.592", "H 3.738 1.561 -0.443", "H 0.738 -3.102 -1.762", "H -1.380 -2.302 -2.545", "H -1.219 -3.162 -0.313", "H -1.767 -1.727 2.087", "H -2.105 0.542 2.843", "H 0.019 -0.528 3.233", "H 0.678 -3.539 2.197", "H 2.446 -2.107 2.508", "H 2.410 -3.503 0.686", "H -3.737 0.472 -1.483", "H -3.322 -0.523 -2.579", "H -0.876 3.576 1.440", "H -0.385 2.155 1.067", "H -0.392 2.003 -1.702", "H -1.612 0.651 -1.933", "H -0.138 3.308 -0.598", "H 0.695 3.374 -1.961"], "intermediate 1": ["Si -2.341 1.153 2.846", "O -1.609 0.674 1.430", "Si -0.094 0.696 0.778", "Si -0.155 1.809 -1.273", "O 0.887 1.454 1.838", "Si 2.406 1.633 2.458", "Si 2.912 -1.105 -1.252", "O -1.260 -2.361 -0.811", "O -0.185 -1.973 -3.107", "O 0.346 -0.884 0.607", "O -3.304 -0.850 -0.401", "H -2.182 2.615 3.021", "H -1.734 0.441 3.993", "H -3.773 0.803 2.722", "H -1.032 1.070 -2.217", "H 1.210 1.894 -1.854", "H -0.691 3.185 -1.101", "H 3.001 0.303 2.725", "H 3.252 2.373 1.493", "H 2.288 2.400 3.719", "H 2.452 -1.232 -2.710", "H 3.936 -2.230 -1.280", "H 3.859 0.066 -1.458", "H -2.131 -1.823 -0.747", "H -0.617 -1.866 -0.196", "H -0.869 -2.240 -1.756", "H -0.113 -2.770 -3.656", "H -2.883 -0.225 0.223", "H 1.248 -1.010 0.069", "H -3.563 -0.309 -1.165", "H 0.739 -1.694 -2.940"], "saddle 2": ["Si -0.483 2.706 1.079", "O -0.649 1.069 0.840", "Si 0.230 -0.286 1.245", "Si -1.227 -1.783 2.286", "O 1.394 0.237 2.279", "Si 3.031 0.397 2.426", "Si -0.874 -2.843 -1.681", "O -2.260 0.537 -1.417", "O 0.924 -0.904 -0.088", "O -0.502 1.465 -2.980", "O 1.662 0.838 -1.955", "H -0.668 3.029 2.513", "H -1.529 3.365 0.266", "H 0.861 3.148 0.638", "H -0.547 -3.076 2.559", "H -2.398 -2.039 1.407", "H -1.716 -1.222 3.574", "H 3.299 1.084 3.710", "H 3.675 -0.938 2.425", "H 3.565 1.203 1.302", "H -0.522 -3.289 -3.085", "H -2.233 -2.211 -1.965", "H -1.345 -4.155 -1.090", "H -2.296 -0.432 -1.535", "H -1.822 0.673 -0.549", "H 0.295 -1.668 -0.689", "H 1.442 0.180 -1.230", "H -1.254 1.066 -2.374", "H -0.566 1.042 -3.855", "H 0.449 1.205 -2.547", "H 2.065 1.600 -1.510"], "the products' complex": ["Si -3.099 -0.519 0.357", "O -1.715 -0.160 1.177", "Si -0.100 0.066 1.128", "Si 0.891 -0.742 3.080", "O 0.522 -0.733 -0.158", "Si 0.971 -0.738 -1.745", "Si -0.487 -3.925 0.213", "O 2.430 2.722 0.211", "O 1.406 3.515 -2.202", "O -1.069 2.577 -1.429", "O 0.106 1.685 0.932", "H -3.887 -1.478 1.165", "H -3.881 0.724 0.156", "H -2.769 -1.119 -0.957", "H 2.355 -0.484 3.043", "H 0.668 -2.204 3.220", "H 0.319 -0.056 4.269", "H 1.784 0.464 -2.042", "H -0.233 -0.750 -2.609", "H 1.774 -1.957 -1.987", "H -1.310 -3.122 1.147", "H 0.946 -3.793 0.563", "H -0.713 -3.461 -1.177", "H 1.021 2.044 0.725", "H 2.166 3.007 -0.702", "H -1.749 3.255 -1.294", "H 1.718 2.961 -2.934", "H 3.112 2.046 0.079", "H 0.484 3.205 -2.023", "H -0.888 -5.351 0.319", "H -0.775 2.322 -0.526"], "saddle 3": ["Si -1.416 0.595 -2.169", "O -0.696 0.932 -0.709", "Si -0.675 -0.103 0.663", "Si 1.321 -1.250 1.151", "O -1.092 -1.487 -0.425", "Si -1.690 -2.990 -0.512", "Si -2.686 -0.304 1.887", "O 3.161 0.515 -2.123", "O -0.169 1.292 1.756", "O 1.599 2.347 -0.983", "O 1.978 2.551 1.387", "H -0.657 -0.377 -2.989", "H -1.412 1.892 -2.894", "H -2.821 0.156 -2.013", "H 1.002 -2.609 1.680", "H 2.087 -1.480 -0.112", "H 2.272 -0.623 2.115", "H -2.120 -3.494 0.823", "H -0.670 -3.936 -1.042", "H -2.870 -3.039 -1.420", "H -3.219 1.024 2.315", "H -3.782 -0.999 1.152", "H -2.463 -1.082 3.142", "H 3.026 -0.323 -1.649", "H 4.113 0.690 -2.047", "H 1.120 2.006 1.642", "H -0.826 2.004 1.815", "H 0.718 1.885 -0.926", "H 2.219 1.684 -1.406", "H 2.747 2.043 1.696", "H 1.900 2.479 0.195"], "intermediate 2": ["Si -0.707 -2.301 3.029", "O -1.000 -1.865 1.486", "Si -0.100 -1.049 0.198", "Si -1.946 0.388 -0.077", "O 0.900 -0.022 -1.135", "Si 0.764 -0.070 -2.772", "Si 0.115 -3.099 -0.938", "O 0.943 1.891 2.288", "O 1.425 2.280 -0.222", "O -0.264 3.899 -1.328", "O 1.162 -0.652 1.279", "H 0.490 -3.177 3.158", "H -1.882 -3.059 3.535", "H -0.506 -1.125 3.920", "H -3.214 -0.381 -0.238", "H -2.116 1.223 1.150", "H -1.875 1.336 -1.229", "H 0.700 1.318 -3.300", "H -0.478 -0.784 -3.173", "H 1.922 -0.755 -3.402", "H 0.960 -3.105 -2.167", "H 0.708 -4.097 0.000", "H -1.222 -3.627 -1.334", "H 0.035 2.126 2.538", "H 0.932 0.912 2.158", "H 1.221 2.235 0.779", "H 1.228 1.325 -0.613", "H 0.769 2.930 -0.654", "H 0.093 4.303 -2.135", "H 1.972 -0.375 0.824", "H -1.027 3.376 -1.626"], "saddle 4": ["Si 0.184 -3.661 -0.754", "O -0.504 -2.252 -0.254", "Si -0.266 -0.631 -0.116", "Si -0.154 0.685 -2.021", "O -1.801 -0.215 0.503", "Si -3.077 -1.163 0.957", "Si 2.602 -1.108 -1.153", "O 1.870 3.639 0.439", "O 0.315 2.322 2.007", "O -2.050 2.478 1.083", "O 0.593 -0.173 1.264", "H 0.367 -3.673 -2.224", "H 1.484 -3.892 -0.082", "H -0.760 -4.740 -0.374", "H 0.234 -0.142 -3.194", "H 0.864 1.751 -1.830", "H -1.440 1.370 -2.366", "H -3.625 -1.913 -0.199", "H -4.120 -0.247 1.480", "H -2.689 -2.120 2.022", "H 3.654 -1.476 -0.115", "H 3.324 0.059 -1.803", "H 2.903 -2.180 -2.184", "H 2.803 3.581 0.704", "H 1.835 3.237 -0.446", "H -0.654 2.499 1.692", "H 0.468 1.342 1.796", "H -2.750 2.615 1.741", "H 0.945 2.852 1.395", "H 1.542 -0.367 1.193", "H -2.096 1.523 0.839"]}, "run_times": ["search by a learned potential (OrbMol-v2) plus a model of solvation (31 atoms): 739 s on 32 vCPUs (AMD EPYC).", "convergence of saddles, with the descents to their ends, by B3LYP-D4 in C-PCM water, in PySCF, 5 runs (31 atoms): 719 to 1,434 s each on 16 vCPUs (AMD EPYC, Intel Xeon).", "relaxation of the lowest candidates by B3LYP-D4 in C-PCM water, in PySCF, 5 runs (31 atoms): 100 to 596 s each on 16 vCPUs (AMD EPYC).", "vibrations by B3LYP-D4 in C-PCM water, in PySCF, 8 runs (31 atoms): 635 to 1,050 s each on 32 vCPUs (AMD EPYC).", "def2-TZVPD single points in PySCF, in four functionals in SMD water, and in ωB97M-V also in C-PCM and a vacuum, 9 runs (31 atoms): 497 to 896 s each on 8 vCPUs (AMD EPYC, Intel Xeon).", "search by a learned potential (OrbMol-v2) plus a model of solvation, 3 runs (12 to 19 atoms): 186 to 287 s each on 16 vCPUs (AMD EPYC).", "relaxation of the lowest candidates by B3LYP-D4 in C-PCM water, in PySCF, 2 runs (17 to 19 atoms): 199 to 238 s each on 8 vCPUs (AMD EPYC, Intel Xeon).", "vibrations by B3LYP-D4 in C-PCM water, in PySCF, 2 runs (17 to 19 atoms): 204 to 291 s each on 16 vCPUs (AMD EPYC).", "relaxation of the lowest candidates by B3LYP-D4 in C-PCM water, in PySCF, 3 runs (3 to 12 atoms): 15 to 133 s each on 4 vCPUs (AMD EPYC).", "vibrations by B3LYP-D4 in C-PCM water, in PySCF, 3 runs (3 to 12 atoms): 7 to 235 s each on 4 vCPUs (AMD EPYC, Intel Xeon).", "search by a learned potential (OrbMol-v2) plus a model of solvation, 2 runs (3 to 5 atoms): 10 to 16 s each on 4 vCPUs (AMD EPYC).", "def2-TZVPD single points in PySCF, in four functionals in SMD water, and in ωB97M-V also in C-PCM and a vacuum, 5 runs (3 to 19 atoms): 18 to 329 s each on 4 vCPUs (AMD EPYC, Intel Xeon)."]}